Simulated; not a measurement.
{"formula": "Rb2HfSb2O6", "space_group": "C2/m", "property": "effective masses", "method": {"name": "r²SCAN+rVV10 without spin–orbit coupling or phonons, as the bare bands' conductivity masses, averaged over each edge's carriers at 300 K", "program": "The DFT code and BoltzTraP2 26.3.1", "known_error": "In our tests against HSE06 with spin–orbit coupling, r²SCAN's mean masses were 8% off for the electrons of 12 semiconductors and 13% off for the holes of nine, which were mostly too light."}, "notes": ["A carrier's mass is the harmonic mean over directions.", "The distance to the next band is the least at one k-point, among the states within 0.1 eV of the edge.", "Coordinates of k are in the reciprocal axes of the conventional cell.", "The remaining notes are on the crystal's structure and ground state.", "The gap in r²SCAN+rVV10 is typically 20 to 30% too narrow, by our tests."], "structure": {"cell": {"a": 10.213, "b": 5.893, "c": 7.338, "beta": 92.51}, "sites": [["Rb", "4i", 0.3274, 0, 0.8206], ["Hf", "2a", 0, 0, 0], ["Sb", "4i", 0.3425, 0, 0.2921], ["O", "4i", 0.1747, 0, 0.1579], ["O", "8j", 0.0792, 0.2541, 0.8405]], "relaxed_in": "r²SCAN+rVV10", "starting_structure": "a calculated one from the Alexandria database"}, "values": {"electron_mass_mₑ": 1.1, "electron_masses_by_direction_mₑ": {"along b": 0.93, "at 21° from c": 1.1, "at 13° from [101]": 1.6}, "electron_density_of_states_mass_mₑ": 1.7, "effective_density_of_conduction_states_at_300_K_per_cm3": 5.8e+19, "conduction_bottom_at": "near k = (0, 0.61, 0)", "distance_to_the_next_conduction_band_eV": 0.58, "hole_mass_mₑ": 1.3, "hole_masses_by_direction_mₑ": {"at 12° from [101]": 1.2, "at 7° from [10−1]": 1.3, "along b": 1.5}, "hole_density_of_states_mass_mₑ": 1.3, "effective_density_of_valence_states_at_300_K_per_cm3": 3.6e+19, "valence_top_at": "Γ", "distance_to_the_next_valence_band_eV": 0.6}, "ground_state": {"method": "r²SCAN+rVV10", "program": "dft", "energy_above_hull_meV_per_atom": 60, "magnetic_order": "none"}, "run_times": {"this_property": ["r²SCAN+rVV10 single point with band energies, 5 runs (11 atoms, 48 k-points): from 10 s (bands at 69 k-points) to 17 s (bands at 320 k-points) on 16 vCPUs (Intel Xeon), summing to 72 s.", "r²SCAN+rVV10 single point with band energies (11 atoms, 48 k-points, bands at 1 k-point): 11 s on 4 vCPUs (Intel Xeon).", "BoltzTraP2, band interpolation and Boltzmann transport (11 atoms, 3 bands, 575 irreducible k-points): 6 s on 4 vCPUs (AMD EPYC).", "Together these used 20 vCPU-minutes."]}}